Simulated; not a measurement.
{"case": "Se in place of Si at the interface of C49-TiSi₂(021) on Si(110)", "method": "The results below are calculated by density functional theory, and not measured. Each follows the name of its functional. The learned potential PET-MAD relaxed 305 starting structures. From its lowest, undistorted sites and displacements of the best, r²SCAN in our DFT code (PAW, 500 eV, Gaussian smearing of 0.1 eV) relaxed 32 to 0.02 eV/Å on a shifted 3×3 k-mesh, and gave the listed sites' values on 5×5. The slab has a dipole correction. Its two ends are held, at the distance that PET-MAD's relaxation or else the clean cell gave, unless r²SCAN's stress across it was over 0.3 GPa and so reset that. HSE06, also in our DFT code, ran on the whole cell at r²SCAN's structures. Its value is its difference from r²SCAN on 3×3, added to r²SCAN's. Taking that on 2×2 instead moves the energies and shifts that are given by up to 0.03 eV. For 5 of HSE06's sites our DFT code warned that a state with a gap or unpaired electrons might lie lower, which wasn't pursued. Band edges are the bulk crystal's in the same functional, placed in the cell by the potential at its atoms. For the lower density, only each region's lowest site, and any undistorted rival of a distorted one, were relaxed again by r²SCAN in a wider cell, with spin where they had it and values on 2×3. The meshes leave a change of under about 0.03 eV between the densities unresolved. A site has spin only where a moment is given. Nothing has spin–orbit coupling.", "check_against_measurements": "This method failed its check against measurements: r²SCAN missed 14 segregation and partition energies at silicides and germanides by 0.46 eV (root mean square), against 0.28 eV for guessing zero, though nearly all of those rest on one study each and about half weren't at equilibrium. Its shifts at the lowest site missed 22 measured changes in the effective barrier, mostly at unknown densities of dopant, by 0.26 eV, against 0.29 eV for guessing no change, and had the right sign for only 11 of the 15 that were 0.1 eV or more. No measurement tested the segregation energy from the semiconductor's interior, which site is lowest, the barriers themselves, or any value in HSE06 or at the lower density.", "numerical_checks": "In 24 cases at contacts, r²SCAN single points in VASP came within 0.08 eV of our DFT code's for one segregation energy each and any shift, and a finer k-mesh moved those by up to 0.04 eV. A longer search found no lower site for that energy but for a form of Se in Si that only a dense sheet can take. A slab thinner by a fifth moved four dopants' energies at one contact by up to 0.07 eV from the semiconductor's interior and 0.13 eV from the metal's.", "limits": "This is one ordered interface at 0 K, with one dopant atom in each cell. It has no steps, dislocations, vacancies, clusters or second phases, which can dominate a real sample, and nothing tests whether so much of the dopant would dissolve.", "interface": "Calculated figures here are r²SCAN's, unless another method is named. C49-TiSi₂ (space group Cmcm, with a = 3.53, b = 13.52 and c = 3.57 Å before straining) is laid with its (021) face on Si(110), and its [−1 0 0] direction along the semiconductor's [0 0 1]. The semiconductor has r²SCAN's own lattice, and the contact is strained to fit it, by +2.9% along that direction and +0.8% across it. That leaves it under a mean tension of 3.5 GPa, which a relaxed film lacks. That stress lowers a dopant's energy inside the contact by about 0.11 eV for each 5 Å³ that it adds, and does the opposite for one that shrinks the crystal. This orientation was picked because it fits a small cell, and needn't be the one in which a real film grows. The Si ends in a plane of 8 Si. The next plane has 1 Si, and the one over it 3 Si. The bonds from the semiconductor to the contact, up to 1.2 times the sum of the covalent radii, are 12 Si–Ti of 2.58 to 3.14 Å and 5 Si–Si of 2.30 to 2.45 Å. The slab has 29 Å of the semiconductor under 16 Å of the contact. The contact's far face is held on the strained crystal's sites, and is bare. Hydrogen closes every bond of the semiconductor's far face. The learned potential PET-MAD searched over where each crystal ends and how the two lie, with single atoms of Ti and Si added or removed, and r²SCAN relaxed 10 of its lowest structures. The lowest of those was taken. Short anneals with that potential then found no lower arrangement of the same atoms. The search may have missed a lower structure, and kept only abrupt ones, so any mixing or further reaction of the two crystals is left out. The structure wasn't compared with a measured one.", "definitions": "The segregation energy is that of the cell with Se on the lowest site found at the interface, less that with it on the lowest found in one side's interior, both in place of Si. It is negative where the dopant prefers the interface, which reaches from about 4.9 Å under the boundary to 3.2 Å over it. The boundary is the height at which Si, below, meets C49-TiSi₂. The energies in sites count from that lowest site at the interface. Every cell is neutral and has one dopant, so in an interior too the dopants form a sheet. Its carriers can pass to the other side, 1 to 2 nm away, so that reference isn't a bulk crystal's at a set Fermi level. The shift is the doped cell's barrier for electrons less the clean cell's, from the electrostatic potential at the deep atoms of each side, so that it includes any band bending in the first 1 to 2 nm. The barrier for holes changes by as much the other way. A barrier lies between the Fermi level and a band edge of bulk Si, and is negative where the Fermi level is in that band. Se was also tried in place of Ti or as an interstitial, with DFT only where the potential put that near the lowest. Sites that replace different atoms are compared at the chemical potentials that the crystals Si and TiSi₂ set.", "warnings": ["In r²SCAN the fit leaves C49-TiSi₂ under a mean tension of 3.5 GPa, which can move a misfitting dopant's energy there by tenths of an eV from a relaxed film's.", "Some of these results are doubtful; see the notes after them."], "dopant_density_in_1e14_per_cm2": 1.19, "segregation_energy_eV": {"from the interior of Si": {"r2SCAN": -2.16, "HSE06": -2.33}, "from the interior of C49-TiSi₂": {"r2SCAN": -1.48, "HSE06": -1.52}}, "electron_barrier_shift_eV": {"r2SCAN": -0.23, "HSE06": -0.28}, "lowest_site_at_the_interface": {"relaxed_in": "r2SCAN", "place": "the first atomic layer of Si", "sort": "in place of Si", "height_over_the_boundary_A": -0.7, "neighbours": "2 Si at 2.35 to 2.53 Å and 2 Ti at 2.95 to 3.03 Å", "replaces_atom": 117, "largest_move_of_another_atom_A": 0.7}, "partition_energy_eV": {"inside C49-TiSi₂ less inside Si": {"r2SCAN": -0.68, "HSE06": -0.81}}, "barriers_eV": {"r2SCAN": {"clean": {"for electrons": 0.41, "for holes": 0.37}, "doped": {"for electrons": 0.18, "for holes": 0.6}}, "HSE06": {"clean": {"for electrons": 0.56, "for holes": 0.59}, "doped": {"for electrons": 0.28, "for holes": 0.87}}}, "at_a_lower_density_in_r2SCAN": {"dopant_density_in_1e14_per_cm2": 0.6, "segregation_energy_eV": {"from the interior of Si": -2.19, "from the interior of C49-TiSi₂": -1.51}, "electron_barrier_shift_eV": -0.11, "neighbours_at_the_interface": "2 Si at 2.36 to 2.53 Å and 2 Ti at 2.91 to 2.95 Å"}, "over_all_sorts_of_site_in_r2SCAN": {"lowest_sort": {"at the interface": "as an interstitial", "inside Si": "in place of Si", "inside C49-TiSi₂": "in place of Si"}, "segregation_energy_eV": {"from the interior of Si": -2.72, "from the interior of C49-TiSi₂": -2.05}, "electron_barrier_shift_eV": 0.03}, "sites": [{"relaxed_in": "r2SCAN", "place": "the interior of Si", "sort": "in place of Si", "height_over_the_boundary_A": -16.2, "neighbours": "4 Si at 2.54 to 2.55 Å", "replaces_atom": 59, "counts_as_the_interface": false, "energy_eV": {"r2SCAN": 2.16, "HSE06": 2.33}, "raises_the_upper_ends_levels_against_the_lowers_by_eV": {"r2SCAN": 0.43}}, {"relaxed_in": "r2SCAN", "place": "the fifth atomic layer of Si", "sort": "in place of Si", "height_over_the_boundary_A": -8.5, "neighbours": "4 Si at 2.50 to 2.56 Å", "replaces_atom": 95, "counts_as_the_interface": false, "energy_eV": {"r2SCAN": 2.09}, "raises_the_upper_ends_levels_against_the_lowers_by_eV": {"r2SCAN": 0.39}}, {"relaxed_in": "r2SCAN", "place": "the third atomic layer of Si", "sort": "in place of Si", "height_over_the_boundary_A": -4.6, "neighbours": "3 Si at 2.43 to 2.48 Å", "replaces_atom": 113, "largest_move_of_another_atom_A": 1.2, "counts_as_the_interface": true, "energy_eV": {"r2SCAN": 1.4, "HSE06": 1.38}, "electron_barrier_shift_eV": {"r2SCAN": -0.41, "HSE06": -0.56}}, {"relaxed_in": "r2SCAN", "place": "the first atomic layer of Si", "sort": "in place of Si", "height_over_the_boundary_A": -0.7, "neighbours": "2 Si at 2.35 to 2.53 Å and 2 Ti at 2.95 to 3.03 Å", "replaces_atom": 117, "largest_move_of_another_atom_A": 0.7, "counts_as_the_interface": true, "energy_eV": {"r2SCAN": 0.0, "HSE06": 0.0}, "electron_barrier_shift_eV": {"r2SCAN": -0.23, "HSE06": -0.28}}, {"relaxed_in": "r2SCAN", "place": "the interface", "sort": "as an interstitial", "height_over_the_boundary_A": 0.0, "neighbours": "1 Si at 2.30 Å and 2 Ti at 2.44 to 2.59 Å", "largest_move_of_another_atom_A": 0.8, "counts_as_the_interface": true, "energy_eV": {"r2SCAN": -0.56, "HSE06": -0.58}, "electron_barrier_shift_eV": {"r2SCAN": 0.03, "HSE06": 0.04}}, {"relaxed_in": "r2SCAN", "place": "the second atomic layer of C49-TiSi₂", "sort": "in place of Si", "height_over_the_boundary_A": 0.7, "neighbours": "2 Si at 2.36 to 2.71 Å and 3 Ti at 2.62 to 2.84 Å", "replaces_atom": 139, "counts_as_the_interface": true, "energy_eV": {"r2SCAN": 0.17}, "electron_barrier_shift_eV": {"r2SCAN": -0.04}}, {"relaxed_in": "r2SCAN", "place": "the fourth atomic layer of C49-TiSi₂", "sort": "in place of Si", "height_over_the_boundary_A": 2.3, "neighbours": "6 Ti at 2.61 to 2.87 Å and 1 Si at 2.63 Å", "replaces_atom": 167, "counts_as_the_interface": true, "energy_eV": {"r2SCAN": 0.27}, "electron_barrier_shift_eV": {"r2SCAN": -0.01}}, {"relaxed_in": "r2SCAN", "place": "the fourth atomic layer of C49-TiSi₂", "sort": "in place of Si", "height_over_the_boundary_A": 2.5, "neighbours": "6 Ti at 2.52 to 2.80 Å and 1 Si at 2.59 Å", "replaces_atom": 155, "counts_as_the_interface": true, "energy_eV": {"r2SCAN": 0.27}, "electron_barrier_shift_eV": {"r2SCAN": 0.0}}, {"relaxed_in": "r2SCAN", "place": "the interior of C49-TiSi₂", "sort": "in place of Si", "height_over_the_boundary_A": 10.2, "neighbours": "4 Ti at 2.65 to 2.69 Å and 4 Si at 2.67 to 2.68 Å", "replaces_atom": 204, "counts_as_the_interface": false, "energy_eV": {"r2SCAN": 1.48, "HSE06": 1.52}}], "change_in_an_electrons_potential_energy": {"about": "In r²SCAN, with the dopant on that lowest site: the median over the other atoms in slices of 4 Å, against the deep atoms of Si.", "height_over_the_boundary_A": [-30, -27, -22, -17, -13, -9, -6, -2, 2, 6, 10, 14, 16], "eV": [0.0, 0.0, 0.0, 0.0, 0.0, 0.0, 0.0, 0.04, 0.23, 0.23, 0.23, 0.23, 0.23]}, "structures": {"about": "Cartesian positions in Å, both relaxed in r²SCAN. The doped one has the lowest site at the interface, and began from PET-MAD's relaxed structure. Atoms count from 1.", "cell": [[7.6993, 5.4442, 0.0], [-7.6993, 5.4442, 0.0], [0.0, 0.0, 60.3723]], "boundary_z": 37.36, "held_atoms": [1, 2, 3, 4, 13, 14, 15, 16, 25, 26, 27, 28, 37, 38, 39, 40, 49, 50, 51, 52, 53, 54, 55, 56, 190, 191, 193, 194, 208, 209, 211, 212, 226, 227, 229, 230], "clean": ["Si -1.937 8.172 7.717", "Si -3.861 4.068 7.717", "Si 7.688 5.440 9.626", "Si -1.936 6.799 9.626", "Si 1.914 2.717 11.548", "Si -0.011 9.523 11.548", "Si 3.839 5.439 13.472", "Si 1.914 1.356 13.472", "Si -1.936 2.718 15.397", "Si 3.839 4.078 15.397", "Si -0.010 5.439 17.322", "Si 5.764 6.801 17.322", "Si 1.913 2.728 7.717", "Si -0.012 9.512 7.717", "Si 3.838 5.440 9.626", "Si 1.913 1.355 9.626", "Si -1.936 2.718 11.548", "Si 3.838 4.078 11.548", "Si -0.011 5.439 13.473", "Si 5.763 6.801 13.472", "Si 1.914 8.162 15.396", "Si -0.011 4.079 15.397", "Si -3.860 5.440 17.321", "Si 1.914 6.800 17.321", "Si 1.913 8.172 7.717", "Si -0.012 4.067 7.717", "Si -3.861 5.440 9.626", "Si 1.913 6.799 9.626", "Si -1.936 8.162 11.548", "Si -3.861 4.078 11.548", "Si 7.688 5.439 13.471", "Si -1.936 6.801 13.472", "Si 1.914 2.718 15.397", "Si -0.011 9.523 15.396", "Si 3.839 5.439 17.322", "Si 1.914 1.357 17.322", "Si -1.937 2.728 7.717", "Si 3.838 4.068 7.717", "Si -0.011 5.440 9.626", "Si 5.763 6.800 9.626", "Si 1.914 8.162 11.548", "Si -0.011 4.078 11.548", "Si -3.861 5.439 13.472", "Si 1.914 6.801 13.472", "Si -1.935 8.162 15.397", "Si -3.860 4.079 15.397", "Si 7.689 5.440 17.320", "Si -1.935 6.801 17.322", "H -1.936 7.305 6.500", "H -3.862 4.935 6.500", "H 1.913 1.861 6.501", "H -0.012 10.379 6.500", "H 1.913 7.305 6.500", "H -0.012 4.935 6.501", "H -1.936 1.861 6.501", "H 3.838 4.935 6.501", "Si 1.914 8.162 19.245", "Si -0.010 4.079 19.248", "Si -3.860 5.440 21.171", "Si 1.915 6.800 21.169", "Si -1.934 8.161 23.096", "Si -3.860 4.079 23.096", "Si 7.689 5.441 25.011", "Si -1.935 6.800 25.022", "Si 1.916 2.719 26.953", "Si -0.009 9.522 26.929", "Si 3.842 5.436 28.877", "Si 1.915 1.363 28.883", "Si -1.944 2.722 30.797", "Si 3.851 4.063 30.800", "Si -1.935 8.162 19.246", "Si -3.860 4.079 19.246", "Si 7.689 5.440 21.167", "Si -1.935 6.800 21.171", "Si 1.915 2.718 23.099", "Si -0.010 9.523 23.089", "Si 3.841 5.439 25.023", "Si 1.915 1.358 25.025", "Si -1.938 2.720 26.947", "Si 3.841 4.078 26.949", "Si -0.011 5.435 28.881", "Si 5.762 6.803 28.871", "Si 1.909 8.163 30.771", "Si -0.017 4.080 30.818", "Si -1.935 2.718 19.246", "Si 3.840 4.079 19.247", "Si -0.010 5.439 21.173", "Si 5.764 6.801 21.171", "Si 1.915 8.162 23.092", "Si -0.010 4.079 23.099", "Si -3.861 5.440 25.021", "Si 1.915 6.799 25.016", "Si -1.934 8.160 26.947", "Si -3.862 4.082 26.947", "Si 7.690 5.448 28.841", "Si -1.933 6.797 28.873", "Si 1.913 2.721 30.821", "Si -0.007 9.532 30.751", "Si 1.915 2.718 19.247", "Si -0.010 9.523 19.244", "Si 3.840 5.439 21.172", "Si 1.915 1.357 21.173", "Si -1.935 2.718 23.096", "Si 3.840 4.078 23.097", "Si -0.010 5.439 25.026", "Si 5.764 6.802 25.021", "Si 1.916 8.160 26.937", "Si -0.010 4.077 26.953", "Si -3.863 5.441 28.875", "Si 1.915 6.795 28.858", "Si -1.920 8.156 30.798", "Si -3.868 4.080 30.800", "Si -0.016 5.416 32.767", "Si -1.931 1.365 32.726", "Si 1.970 8.216 34.485", "Si 0.027 4.072 34.738", "Si -3.828 5.177 36.768", "Si 1.849 7.325 36.621", "Si -3.853 5.446 32.722", "Si 1.914 6.763 32.666", "Si -2.017 8.195 34.639", "Si -3.829 4.114 34.658", "Si 0.054 10.661 36.359", "Si -2.172 6.932 36.632", "Si -0.839 9.582 38.281", "Si 3.836 5.439 32.712", "Si 1.926 1.373 32.760", "Si -1.928 2.738 34.653", "Si 3.776 4.157 34.702", "Si 0.058 5.795 36.368", "Si -1.783 1.261 36.507", "Si -0.927 5.861 38.452", "Si -0.009 0.020 32.652", "Si -1.951 6.802 32.733", "Si 1.923 2.638 34.775", "Si -0.028 9.418 34.446", "Si 3.695 5.748 36.577", "Si -5.761 6.617 36.711", "Si -0.884 2.389 38.343", "Si 3.460 3.811 37.837", "Ti -5.907 4.203 38.712", "Ti -2.708 4.162 39.197", "Si 3.177 4.163 40.140", "Si -0.045 4.115 39.810", "Ti -4.298 4.145 41.910", "Ti -1.010 4.147 42.243", "Si 5.409 4.145 40.952", "Si 4.766 4.153 43.231", "Si 1.624 4.154 42.867", "Si 0.838 9.595 41.258", "Si -0.685 9.585 44.054", "Si -5.241 4.147 44.416", "Ti 1.734 5.842 38.792", "Ti 5.031 5.885 39.145", "Si -4.489 6.006 39.908", "Si -0.051 0.528 39.714", "Ti 3.397 5.990 41.942", "Ti 6.713 5.953 42.242", "Si -2.392 5.982 40.961", "Si -2.950 5.960 43.251", "Si -6.068 5.946 42.853", "Si 0.809 5.967 41.312", "Si -0.700 5.972 44.057", "Si 2.452 5.966 44.427", "Ti 1.697 2.385 38.980", "Ti -2.565 7.814 39.154", "Si 3.210 7.746 39.802", "Si 0.053 7.771 39.653", "Ti -4.312 7.763 41.951", "Ti -0.957 7.783 42.200", "Si -2.394 2.307 40.921", "Si -2.949 2.338 43.232", "Si 1.637 7.789 42.833", "Si 0.769 2.312 41.362", "Si -0.705 2.331 44.064", "Si 2.441 2.332 44.429", "Ti -2.641 4.148 45.071", "Ti 0.670 4.152 45.345", "Si -1.275 9.592 46.350", "Si 3.281 4.152 45.997", "Ti -0.986 4.150 48.174", "Ti 2.315 4.150 48.453", "Si 0.960 9.592 47.187", "Si 0.353 9.594 49.489", "Si 4.948 4.151 49.139", "Si -3.594 4.150 47.578", "Ti 0.708 4.150 51.285", "Ti 3.945 4.150 51.566", "Si -5.113 4.150 50.340", "Si -5.576 4.150 52.676", "Si -1.013 9.594 52.303", "Si -1.942 4.149 50.745", "Si -3.331 4.150 53.500", "Si -0.195 4.150 53.872", "Ti 5.056 5.967 45.069", "Ti 0.673 0.514 45.343", "Si -1.281 5.969 46.355", "Si -4.418 5.962 45.999", "Ti 6.713 5.965 48.174", "Ti -5.383 5.964 48.455", "Si 0.956 5.967 47.187", "Si 0.351 5.966 49.490", "Si -2.754 5.965 49.140", "Si 4.107 5.963 47.577", "Ti 0.708 0.521 51.285", "Ti -3.752 5.963 51.568", "Si 2.586 5.966 50.338", "Si 2.124 5.965 52.676", "Si -1.013 5.965 52.303", "Si 5.756 5.965 50.746", "Si 4.368 5.965 53.500", "Si -0.195 0.521 53.872", "Ti -2.647 7.779 45.061", "Ti 0.677 7.780 45.339", "Si -1.287 2.333 46.361", "Si 3.283 7.781 45.998", "Ti -0.986 7.781 48.173", "Ti 2.317 7.780 48.454", "Si 0.953 2.332 47.187", "Si 0.351 2.336 49.490", "Si -2.751 2.336 49.141", "Si -3.595 7.779 47.579", "Ti 0.707 7.780 51.285", "Ti 3.947 7.779 51.566", "Si 2.587 2.335 50.339", "Si 2.124 2.336 52.676", "Si -1.013 2.336 52.303", "Si -1.943 7.779 50.749", "Si -3.331 7.780 53.500", "Si -0.195 7.780 53.872"], "doped": ["Si -1.937 8.172 7.729", "Si -3.861 4.068 7.729", "Si 7.688 5.440 9.637", "Si -1.936 6.799 9.637", "Si 1.910 2.724 11.557", "Si -0.015 9.529 11.560", "Si 3.832 5.454 13.480", "Si 1.907 1.371 13.482", "Si -1.946 2.740 15.403", "Si 3.829 4.101 15.405", "Si -0.024 5.470 17.327", "Si 5.750 6.831 17.329", "Si 1.913 2.728 7.729", "Si -0.012 9.512 7.728", "Si 3.838 5.440 9.638", "Si 1.913 1.355 9.638", "Si -1.940 2.725 11.557", "Si 3.834 4.085 11.560", "Si -0.018 5.455 13.480", "Si 5.756 6.815 13.482", "Si 1.904 8.184 15.402", "Si -0.021 4.101 15.406", "Si -3.874 5.470 17.327", "Si 1.901 6.830 17.328", "Si 1.913 8.172 7.728", "Si -0.012 4.067 7.729", "Si -3.861 5.440 9.637", "Si 1.913 6.799 9.637", "Si -1.940 8.168 11.556", "Si -3.865 4.085 11.560", "Si 7.681 5.454 13.479", "Si -1.943 6.815 13.482", "Si 1.904 2.740 15.403", "Si -0.021 9.545 15.404", "Si 3.826 5.470 17.326", "Si 1.901 1.386 17.329", "Si -1.937 2.728 7.729", "Si 3.838 4.068 7.729", "Si -0.011 5.440 9.638", "Si 5.763 6.800 9.638", "Si 1.910 8.169 11.556", "Si -0.015 4.085 11.561", "Si -3.868 5.455 13.480", "Si 1.907 6.815 13.482", "Si -1.946 8.184 15.403", "Si -3.871 4.101 15.406", "Si 7.675 5.470 17.324", "Si -1.949 6.830 17.329", "H -1.936 7.305 6.512", "H -3.862 4.935 6.512", "H 1.913 1.861 6.512", "H -0.012 10.379 6.511", "H 1.913 7.305 6.512", "H -0.012 4.935 6.512", "H -1.936 1.861 6.512", "H 3.838 4.935 6.512", "Si 1.898 8.199 19.248", "Si -0.027 4.116 19.253", "Si -3.880 5.485 21.175", "Si 1.895 6.845 21.174", "Si -1.958 8.213 23.098", "Si -3.883 4.132 23.102", "Si 7.663 5.501 25.006", "Si -1.960 6.860 25.027", "Si 1.888 2.785 26.950", "Si -0.038 9.589 26.925", "Si 3.813 5.513 28.868", "Si 1.884 1.437 28.882", "Si -1.980 2.801 30.796", "Si 3.827 4.152 30.792", "Si -1.952 8.199 19.250", "Si -3.877 4.116 19.253", "Si 7.669 5.485 21.167", "Si -1.955 6.845 21.177", "Si 1.892 2.771 23.099", "Si -0.033 9.575 23.090", "Si 3.815 5.499 25.020", "Si 1.889 1.417 25.026", "Si -1.966 2.790 26.946", "Si 3.812 4.145 26.947", "Si -0.041 5.511 28.876", "Si 5.729 6.879 28.869", "Si 1.870 8.247 30.770", "Si -0.055 4.154 30.804", "Si -1.952 2.756 19.250", "Si 3.823 4.116 19.252", "Si -0.030 5.485 21.175", "Si 5.744 6.846 21.176", "Si 1.892 8.215 23.093", "Si -0.033 4.131 23.102", "Si -3.886 5.501 25.025", "Si 1.890 6.860 25.018", "Si -1.963 8.227 26.949", "Si -3.891 4.149 26.955", "Si 7.656 5.522 28.830", "Si -1.963 6.871 28.879", "Si 1.888 2.815 30.805", "Si -0.045 9.617 30.742", "Si 1.898 2.755 19.251", "Si -0.027 9.560 19.249", "Si 3.820 5.485 21.173", "Si 1.895 1.402 21.177", "Si -1.958 2.771 23.098", "Si 3.818 4.130 23.099", "Si -0.035 5.499 25.024", "Si 5.738 6.862 25.024", "Si 1.887 8.228 26.936", "Si -0.038 4.145 26.952", "Si -3.894 5.517 28.883", "Si 1.884 6.871 28.860", "Si -1.955 8.231 30.807", "Si -3.905 4.160 30.814", "Si -0.055 5.489 32.747", "Si -1.963 1.468 32.737", "Si 1.881 8.206 34.500", "Si -0.013 4.217 34.748", "Se -4.035 5.117 36.712", "Si 1.920 7.414 36.690", "Si -3.905 5.546 32.737", "Si 1.875 6.821 32.641", "Si -2.042 8.340 34.597", "Si -3.922 4.097 34.592", "Si -0.003 10.725 36.311", "Si -1.738 7.537 36.764", "Si -0.831 9.515 38.190", "Si 3.812 5.528 32.702", "Si 1.889 1.493 32.751", "Si -1.945 2.832 34.691", "Si 3.740 4.270 34.696", "Si 0.107 5.935 36.410", "Si -1.809 1.314 36.506", "Si -0.976 5.812 38.430", "Si -0.027 0.135 32.620", "Si -1.982 6.874 32.747", "Si 1.882 2.766 34.760", "Si -0.038 9.520 34.381", "Si 3.703 5.784 36.605", "Si -5.933 6.782 36.719", "Si -0.838 2.366 38.352", "Si 3.445 3.822 37.843", "Ti -5.937 4.108 38.726", "Ti -2.676 4.128 39.228", "Si 3.178 4.149 40.148", "Si -0.024 4.103 39.822", "Ti -4.290 4.115 41.915", "Ti -0.995 4.121 42.256", "Si 5.415 4.114 40.947", "Si 4.773 4.129 43.233", "Si 1.635 4.127 42.874", "Si 0.842 9.555 41.264", "Si -0.678 9.561 44.056", "Si -5.232 4.124 44.421", "Ti 1.726 5.835 38.811", "Ti 5.061 5.859 39.147", "Si -4.502 5.956 39.925", "Si -0.027 0.486 39.715", "Ti 3.412 5.966 41.946", "Ti 6.721 5.922 42.240", "Si -2.380 5.944 40.958", "Si -2.942 5.931 43.250", "Si -6.060 5.915 42.857", "Si 0.817 5.946 41.322", "Si -0.691 5.948 44.064", "Si 2.458 5.943 44.433", "Ti 1.721 2.363 39.017", "Ti -2.586 7.781 39.142", "Si 3.237 7.709 39.776", "Si 0.042 7.727 39.688", "Ti -4.305 7.733 41.949", "Ti -0.962 7.749 42.216", "Si -2.378 2.278 40.927", "Si -2.940 2.314 43.234", "Si 1.645 7.762 42.841", "Si 0.774 2.277 41.374", "Si -0.696 2.305 44.068", "Si 2.447 2.308 44.436", "Ti -2.634 4.125 45.072", "Ti 0.677 4.131 45.348", "Si -1.272 9.574 46.351", "Si 3.289 4.131 46.000", "Ti -0.982 4.135 48.178", "Ti 2.319 4.138 48.453", "Si 0.963 9.575 47.189", "Si 0.354 9.584 49.491", "Si 4.951 4.139 49.141", "Si -3.589 4.134 47.581", "Ti 0.709 4.145 51.287", "Ti 3.946 4.144 51.567", "Si -5.111 4.141 50.341", "Si -5.576 4.150 52.676", "Si -1.013 9.594 52.304", "Si -1.942 4.142 50.747", "Si -3.331 4.150 53.500", "Si -0.195 4.150 53.872", "Ti 5.061 5.947 45.070", "Ti 0.681 0.492 45.344", "Si -1.278 5.950 46.359", "Si -4.412 5.942 46.002", "Ti 6.717 5.951 48.176", "Ti -5.380 5.950 48.457", "Si 0.960 5.951 47.189", "Si 0.353 5.956 49.492", "Si -2.749 5.954 49.142", "Si 4.111 5.948 47.580", "Ti 0.708 0.515 51.287", "Ti -3.753 5.957 51.569", "Si 2.588 5.957 50.340", "Si 2.124 5.965 52.676", "Si -1.013 5.965 52.304", "Si 5.757 5.957 50.750", "Si 4.368 5.965 53.500", "Si -0.195 0.521 53.872", "Ti -2.643 7.755 45.064", "Ti 0.683 7.761 45.342", "Si -1.283 2.316 46.364", "Si 3.290 7.760 46.002", "Ti -0.983 7.765 48.175", "Ti 2.322 7.767 48.455", "Si 0.955 2.315 47.191", "Si 0.352 2.326 49.494", "Si -2.747 2.324 49.144", "Si -3.591 7.763 47.581", "Ti 0.708 7.774 51.285", "Ti 3.948 7.774 51.568", "Si 2.588 2.326 50.340", "Si 2.124 2.336 52.676", "Si -1.013 2.336 52.304", "Si -1.943 7.771 50.751", "Si -3.331 7.780 53.500", "Si -0.195 7.780 53.872"]}, "notes_on_the_results": {"warnings": ["At the interface r²SCAN puts Se 0.56 eV lower as an interstitial, so the main values aren't those of its lowest site.", "On some of the other sites r²SCAN's Fermi level reaches a band edge, which limits their shifts."]}, "run_times": ["r²SCAN relaxation in our DFT code, 37 runs (230 to 231 atoms): 370 to 1,501 s each on 16 vCPUs (AMD EPYC, Intel Xeon).", "search of the dopant's sites with the learned potential PET-MAD (230 atoms): 967 s on 16 vCPUs (AMD EPYC).", "r²SCAN single point in our DFT code, 24 runs (2 to 231 atoms): 3 to 922 s each on 16 vCPUs (AMD EPYC).", "r²SCAN single point in our DFT code, 8 runs (230 to 460 atoms): 258 to 674 s each on 32 vCPUs (AMD EPYC).", "HSE06 single point in our DFT code, 6 runs (230 to 231 atoms): 421 to 847 s each on 60 vCPUs (AMD EPYC, Intel Xeon).", "HSE06 single point in our DFT code, 6 runs (230 to 231 atoms): 226 to 280 s each on 32 vCPUs (AMD EPYC).", "HSE06 single point in our DFT code (2 atoms): 7 s on 16 vCPUs (AMD EPYC).", "r²SCAN relaxation in our DFT code, 5 runs (460 atoms): 495 to 613 s each on 32 vCPUs (AMD EPYC).", "r²SCAN band edges of a bulk crystal in our DFT code, 2 runs (2 atoms): 5 s each on 16 vCPUs (AMD EPYC).", "HSE06 band edges of a bulk crystal in our DFT code (2 atoms): 7 s on 16 vCPUs (AMD EPYC)."]}